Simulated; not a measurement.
{"film": "amorphous In–Ga–Zn oxide (In:Ga:Zn = 3:1:2)", "defect": "two H in an oxygen vacancy", "method": "Plane-wave PAW DFT in our DFT code, at the one k-point (¼, ¼, ¼) and at the film's own fixed lattice. r²SCAN found the structures, with the middle of a smooth cutoff at 330 eV in the searches and then at 540 eV. HSE06, DD-PBE0 and HISS are single points at those structures, at 510 eV. DD-PBE0 has 1/ε∞ = 0.26 of exact exchange, by the film's calculated ε∞, and HISS is a double range-separated hybrid. An even number of electrons was relaxed without spin, and then tested for a lower magnetic state in r²SCAN, but in the hybrids only at saddles with a narrow gap. \"HSE06, relaxed\" is no single point, but has each structure converged again in HSE06. At each charge DFT relaxed starting structures about the site, and for a full shell that stayed there a learned potential proposed more. The lowest form at the site was taken, which needn't be the lowest in the cell. Where hops were searched, it then settled, step by step, into any lower minimum that it reaches with its electrons kept, either over less than 0.2 eV or, if that minimum is no hop away, by a way no higher than its lowest hop. Values are for the settled form unless they say otherwise. At charge 0 only forms with both H on metals were searched, and others may lie lower. At +2, which was searched less widely, the pair is H₂, or one H on metal with a hydroxyl near it. A formation energy has the Fermi level at the conduction edge, counts O from ½O₂ and H from ½H₂ at rest, and has Kumagai and Oba's correction for a charge's images. A level (q/q′) is the Fermi level at which those charges tie. Levels are counted from the same method's conduction edge in the perfect cell, with its atoms at rest, so a negative one is in the gap and a positive one in the band. A hop moves an O or H by over 1.5 Å to another site, or changes what an H is bonded to. It keeps any trapped electrons at every minimum and saddle on its way, and in r²SCAN has a barrier back of at least 0.15 eV. Its barrier is r²SCAN's highest saddle over the start, with no zero-point energy or correction for images. Where it has several, those within 0.1 eV of that one were tested too, and some lower ones, as where its prefactor is large. Its rate adds the waiting time over any of them that lengthens the wait by a quarter or more in some method. An untested one may still be the slowest. A rate is along that one way, and counts no time in any minimum but the start. A hop's end may fall further. A single hop may be undone, so these aren't the activation energies of diffusion. Rates are from harmonic transition-state theory with quantum modes and no thermal expansion, times Skodje and Truhlar's tunnelling factor for a parabolic barrier. A prefactor is one saddle's rate divided by exp(−barrier/kT), so it includes the zero-point energy, which the barrier leaves out. Every method's rate has r²SCAN's prefactor, in which any other mode within 15 cm⁻¹ of zero counts as 15. A site that has no such form, as one that traps nothing, has no value. A hop is a site's lowest of its sort in r²SCAN, even where the defect would sooner ionise. A site has no value where none of that sort was converged, and may have none where its search suggests a lower one, so those that have one needn't be typical. Nor has it one in a method in which the hop is shallow, with a filled level at its start or a counted saddle over the conduction edge or within 0.3 eV of it. Two sites of a cell that give the same values, as where they lead to one form, count once. Each quantity is over the sites that have it in all the methods shown, and a method that lacks over a fifth of its sites isn't shown. Sites are grouped by the metals about the vacant site, the hydroxyl's O or the hydride, and for a level about the O that was taken out.", "film's_making": "The film is modelled by 7 cubic, periodic and stoichiometric cells of 168 atoms, with no surface and no hydrogen of their own. A learned potential cooled each from a melt, at 10 K/ps from 1,900 to 700 K, at no pressure. 1 more of this film's cells was dropped for beginning to crystallise. r²SCAN relaxed the cells to zero pressure, though a cube keeps a shear stress of about 1 GPa, and aged them: it put a vacancy (neutral, and +2) or a proton at each O, or a hydride beside each metal atom, relaxed, undid that and relaxed again, and kept any form that was over 0.04 eV lower with no O–O or metal–metal bond. A wider search can still find lower ones. A sputtered or ALD film isn't made so, and its structure may differ.", "known_errors": {"levels": "At 34 sites r²SCAN's search was repeated with twice the effort and another seed. Of their 60 forms, 49 kept their energy within 0.05 eV. Seven came out lower, by up to 0.4 eV (about 30% of r²SCAN's gap), and four higher, by up to 0.75. Forms in five compositions were relaxed again in cells eight times as large, in r²SCAN at the lower cutoff and with no new search. Some bare vacancies then gave their electrons to the band, and fell by 0.4 to 1.5 eV (30% of r²SCAN's gap or more), so the small cell can hold forms that a film wouldn't. They were all three neutral ones whose filled level lay within 0.3 eV of the conduction edge, three of 13 from there to 0.7, and seven of nine at +1 within 0.6, but none of 13 deeper forms. With electrons kept at the defect, 39 levels moved by 0.05 eV (root mean square; 4% of that gap), and 81 formation energies by 0.06, but 20 others, in which more than five atoms move over 0.5 Å, by 0.18 (15%). At the same structures, 16 r²SCAN levels differed in VASP by 0.04 eV, and 40 formation energies by 0.07 (root mean squares; 3 and 5% of the gap). From each method's conduction edge, 29 levels lay on average 0.57 eV higher in r²SCAN than in the RPA with G₀W₀'s edge, and 0.40 higher in HSE06 (19 and 14% of G₀W₀'s gap). DD-PBE0's and HISS's differed from the RPA's by 2 and 5% of it (root mean squares), though their gaps are 17% wider.", "hops": "At 34 sites r²SCAN's search was repeated with twice the effort and another seed. Of their 50 lowest barriers, 37 stayed within 0.05 eV. The rest moved by a median of 24%, and three several-fold, mostly as the defect began in another form. At the full cutoff and with opposite finite differences, 12 hops' r²SCAN prefactors moved by 0.08 of a decade (root mean square; 20%), but the harmonic approximation itself wasn't tested. Converged again in cells eight times as large, in r²SCAN at the lower cutoff, 61 barriers moved by 0.10 eV (root mean square; 12% of their mean), and most where the defect rearranges the film widely. Nine more had saddles whose filled level lay over r²SCAN's conduction edge or within 0.3 eV of it, and at least four of those ionised. Even with their electrons kept at the defect, the nine fell by 25% on average (17% in HSE06 at those structures), and two by over 75%. At the same structures, 31 r²SCAN barriers differed in VASP by 0.05 eV (root mean square; 6%). Against the RPA at the same structures, 36 barriers of defects with H were on average 12% lower in r²SCAN, and 7 to 8% in HSE06 and DD-PBE0, while HISS's scattered by 12%. For 24 of bare vacancies, the root mean square difference was 5% in HSE06 and DD-PBE0, 10% in r²SCAN and 14% in HISS."}, "lab_check": {"levels": "We found no measured thermodynamic level or formation energy of this defect in an amorphous film, so those and their trends with composition are unchecked. HSE06's gap of amorphous InGaZnO₄ is 21% under measured ones, and DD-PBE0's and HISS's are 8 to 9% over.", "hops": "We found no measured barrier or rate that is known to be this defect's, so these values are unchecked. Models of films' anneals and transistors' drift that were built on like calculations have missed their tests against measurements."}, "density_g/cm³": 6.19, "sites": "7 in 7 cells, each chosen at random, apart from its cell's others", "of_which_are_in_a_lower_form_of_their_cell,_to_which_the_defect_led,_and_needn't_be_typical": 1, "mean_gap_eV": {"r²SCAN": 1.11, "HSE06": 2.19, "DD-PBE0": 2.98, "HISS": 3.1, "HSE06, relaxed": 2.23}, "sites_that_trap_no_further_electrons_in_r²SCAN,_which_alone_searched_them": 0, "other_sites_by_their_stable_charge_at_the_conduction_edge,_before_any_hop": {"r²SCAN": {"+2": 7}, "HSE06": {"+2": 7}, "DD-PBE0": {"+2": 7}, "HISS": {"+2": 7}, "HSE06, relaxed": {"+2": 7}}, "sites_whose_lowest_way_out_found_in_r²SCAN_is_to_ionise,_by_charge": {"0": 2}, "the level (+2/0) from the conduction edge, in eV": {"sites": 7, "mean": {"r²SCAN": 0.99, "HSE06": 0.88, "DD-PBE0": 0.55, "HISS": 0.58, "HSE06, relaxed": 0.84}, "standard_deviation": {"r²SCAN": 0.19, "HSE06": 0.2, "DD-PBE0": 0.2, "HISS": 0.2, "HSE06, relaxed": 0.2}, "least": {"r²SCAN": 0.68, "HSE06": 0.58, "DD-PBE0": 0.25, "HISS": 0.33, "HSE06, relaxed": 0.54}, "most": {"r²SCAN": 1.24, "HSE06": 1.17, "DD-PBE0": 0.84, "HISS": 0.94, "HSE06, relaxed": 1.12}}, "the level (+2/0) from the conduction edge once each charge has made the most downhill of its lowest few hops, if any, in eV": {"sites": 7, "mean": {"r²SCAN": 0.93, "HSE06": 0.79, "DD-PBE0": 0.45, "HISS": 0.47, "HSE06, relaxed": 0.75}, "standard_deviation": {"r²SCAN": 0.21, "HSE06": 0.21, "DD-PBE0": 0.21, "HISS": 0.18, "HSE06, relaxed": 0.22}, "least": {"r²SCAN": 0.63, "HSE06": 0.45, "DD-PBE0": 0.11, "HISS": 0.18, "HSE06, relaxed": 0.4}, "most": {"r²SCAN": 1.24, "HSE06": 1.09, "DD-PBE0": 0.75, "HISS": 0.72, "HSE06, relaxed": 1.05}}, "the formation energy at charge +2, in eV": {"sites": 7, "mean": {"r²SCAN": 1.98, "HSE06": 2.08, "DD-PBE0": 2.76, "HISS": 2.95, "HSE06, relaxed": 2.15}, "standard_deviation": {"r²SCAN": 0.45, "HSE06": 0.46, "DD-PBE0": 0.46, "HISS": 0.49, "HSE06, relaxed": 0.46}, "least": {"r²SCAN": 1.31, "HSE06": 1.57, "DD-PBE0": 2.24, "HISS": 2.35, "HSE06, relaxed": 1.62}, "most": {"r²SCAN": 2.71, "HSE06": 2.88, "DD-PBE0": 3.57, "HISS": 3.79, "HSE06, relaxed": 2.94}}, "the formation energy at charge 0, in eV": {"sites": 7, "mean": {"r²SCAN": 3.96, "HSE06": 3.85, "DD-PBE0": 3.85, "HISS": 4.1, "HSE06, relaxed": 3.84}, "standard_deviation": {"r²SCAN": 0.33, "HSE06": 0.36, "DD-PBE0": 0.36, "HISS": 0.45, "HSE06, relaxed": 0.35}, "least": {"r²SCAN": 3.5, "HSE06": 3.33, "DD-PBE0": 3.34, "HISS": 3.57, "HSE06, relaxed": 3.37}, "most": {"r²SCAN": 4.33, "HSE06": 4.36, "DD-PBE0": 4.38, "HISS": 4.82, "HSE06, relaxed": 4.34}}, "the energy of filling the same site's vacancy from H₂, from charge 0 to 0, for each H and with electrons at the conduction edge, in eV": {"sites": 6, "mean": {"r²SCAN": 0.26, "HSE06": 0.33, "DD-PBE0": 0.32, "HISS": 0.25, "HSE06, relaxed": 0.33}, "standard_deviation": {"r²SCAN": 0.21, "HSE06": 0.26, "DD-PBE0": 0.26, "HISS": 0.32, "HSE06, relaxed": 0.25}, "least": {"r²SCAN": 0.09, "HSE06": 0.14, "DD-PBE0": 0.13, "HISS": 0.01, "HSE06, relaxed": 0.14}, "most": {"r²SCAN": 0.64, "HSE06": 0.82, "DD-PBE0": 0.82, "HISS": 0.86, "HSE06, relaxed": 0.81}}, "the energy of filling the same site's vacancy from H₂, from charge +2 to 0, for each H and with electrons at the conduction edge, in eV": {"sites": 6, "mean": {"r²SCAN": 0.46, "HSE06": 0.34, "DD-PBE0": -0.01, "HISS": -0.06, "HSE06, relaxed": 0.31}, "standard_deviation": {"r²SCAN": 0.21, "HSE06": 0.24, "DD-PBE0": 0.24, "HISS": 0.28, "HSE06, relaxed": 0.23}, "least": {"r²SCAN": 0.11, "HSE06": -0.03, "DD-PBE0": -0.38, "HISS": -0.41, "HSE06, relaxed": -0.05}, "most": {"r²SCAN": 0.75, "HSE06": 0.71, "DD-PBE0": 0.36, "HISS": 0.42, "HSE06, relaxed": 0.67}}, "the barrier of the lowest hop found at charge 0 (H moves among the metals), in eV": {"sites": 5, "mean": {"r²SCAN": 0.68, "HSE06": 0.62, "DD-PBE0": 0.62, "HISS": 0.6, "HSE06, relaxed": 0.63}, "standard_deviation": {"r²SCAN": 0.3, "HSE06": 0.22, "DD-PBE0": 0.22, "HISS": 0.22, "HSE06, relaxed": 0.23}, "least": {"r²SCAN": 0.41, "HSE06": 0.36, "DD-PBE0": 0.36, "HISS": 0.34, "HSE06, relaxed": 0.36}, "most": {"r²SCAN": 1.14, "HSE06": 0.92, "DD-PBE0": 0.9, "HISS": 0.87, "HSE06, relaxed": 0.94}}, "log10 of the rate per second of the lowest hop found at charge 0 (H moves among the metals), at 100 °C": {"sites": 5, "mean": {"r²SCAN": 2.7, "HSE06": 3.8, "DD-PBE0": 3.8, "HISS": 4.1, "HSE06, relaxed": 3.7}, "standard_deviation": {"r²SCAN": 4.6, "HSE06": 3.7, "DD-PBE0": 3.6, "HISS": 3.1, "HSE06, relaxed": 3.8}}, "log10 of the rate per second of the lowest hop found at charge 0 (H moves among the metals), at 250 °C": {"sites": 5, "mean": {"r²SCAN": 5.4, "HSE06": 6.2, "DD-PBE0": 6.2, "HISS": 6.5, "HSE06, relaxed": 6.1}, "standard_deviation": {"r²SCAN": 3.4, "HSE06": 2.8, "DD-PBE0": 2.7, "HISS": 2.3, "HSE06, relaxed": 2.8}}, "log10 of the rate per second of the lowest hop found at charge 0 (H moves among the metals), at 400 °C": {"sites": 5, "mean": {"r²SCAN": 6.8, "HSE06": 7.5, "DD-PBE0": 7.5, "HISS": 7.8, "HSE06, relaxed": 7.4}, "standard_deviation": {"r²SCAN": 2.7, "HSE06": 2.3, "DD-PBE0": 2.2, "HISS": 2.0, "HSE06, relaxed": 2.3}}, "the barrier of the lowest hop found at charge 0 (from two H on metals to H₂), in eV": {"sites": 4, "mean": {"HSE06": 1.14, "DD-PBE0": 1.16, "HISS": 1.24, "HSE06, relaxed": 1.15}, "standard_deviation": {"HSE06": 0.19, "DD-PBE0": 0.19, "HISS": 0.31, "HSE06, relaxed": 0.19}, "least": {"HSE06": 0.96, "DD-PBE0": 0.97, "HISS": 0.9, "HSE06, relaxed": 0.96}, "most": {"HSE06": 1.38, "DD-PBE0": 1.42, "HISS": 1.63, "HSE06, relaxed": 1.39}, "note": "In r²SCAN the hop is shallow at 3 of them, where a larger cell would probably lower its barrier."}, "log10 of the rate per second of the lowest hop found at charge 0 (from two H on metals to H₂), at 100 °C": {"sites": 4, "mean": {"HSE06": -1.9, "DD-PBE0": -2.2, "HISS": -3.2, "HSE06, relaxed": -2.1}, "standard_deviation": {"HSE06": 2.7, "DD-PBE0": 2.7, "HISS": 3.7, "HSE06, relaxed": 2.7}}, "log10 of the rate per second of the lowest hop found at charge 0 (from two H on metals to H₂), at 250 °C": {"sites": 4, "mean": {"HSE06": 2.2, "DD-PBE0": 2.0, "HISS": 1.3, "HSE06, relaxed": 2.1}, "standard_deviation": {"HSE06": 2.1, "DD-PBE0": 2.0, "HISS": 2.7, "HSE06, relaxed": 2.1}}, "log10 of the rate per second of the lowest hop found at charge 0 (from two H on metals to H₂), at 400 °C": {"sites": 4, "mean": {"HSE06": 4.6, "DD-PBE0": 4.4, "HISS": 3.9, "HSE06, relaxed": 4.5}, "standard_deviation": {"HSE06": 1.7, "DD-PBE0": 1.7, "HISS": 2.1, "HSE06, relaxed": 1.7}}, "the barrier of the lowest hop found at charge 0 (from two H on metals to one H on metal and a hydroxyl), in eV": {"sites": 6, "mean": {"HSE06": 1.16, "DD-PBE0": 1.18, "HISS": 1.32, "HSE06, relaxed": 1.17}, "standard_deviation": {"HSE06": 0.27, "DD-PBE0": 0.27, "HISS": 0.26, "HSE06, relaxed": 0.27}, "least": {"HSE06": 0.7, "DD-PBE0": 0.72, "HISS": 0.92, "HSE06, relaxed": 0.71}, "most": {"HSE06": 1.38, "DD-PBE0": 1.41, "HISS": 1.67, "HSE06, relaxed": 1.39}, "note": "In r²SCAN the defect would probably ionise first at 1 of them, and the hop is shallow at 2 of them, where a larger cell would probably lower its barrier."}, "log10 of the rate per second of the lowest hop found at charge 0 (from two H on metals to one H on metal and a hydroxyl), at 100 °C": {"sites": 6, "mean": {"HSE06": -1.9, "DD-PBE0": -2.2, "HISS": -4.1, "HSE06, relaxed": -2.0}, "standard_deviation": {"HSE06": 4.2, "DD-PBE0": 4.2, "HISS": 3.6, "HSE06, relaxed": 4.3}}, "log10 of the rate per second of the lowest hop found at charge 0 (from two H on metals to one H on metal and a hydroxyl), at 250 °C": {"sites": 6, "mean": {"HSE06": 2.3, "DD-PBE0": 2.1, "HISS": 0.7, "HSE06, relaxed": 2.2}, "standard_deviation": {"HSE06": 3.1, "DD-PBE0": 3.1, "HISS": 2.6, "HSE06, relaxed": 3.2}}, "log10 of the rate per second of the lowest hop found at charge 0 (from two H on metals to one H on metal and a hydroxyl), at 400 °C": {"sites": 6, "mean": {"HSE06": 4.6, "DD-PBE0": 4.5, "HISS": 3.4, "HSE06, relaxed": 4.6}, "standard_deviation": {"HSE06": 2.5, "DD-PBE0": 2.5, "HISS": 2.1, "HSE06, relaxed": 2.6}}}